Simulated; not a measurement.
{"formula": "SnGe2F6", "space_group": "C2/c", "property": "refractive index and optical absorption", "method": {"name": "r²SCAN+rVV10 by independent particles, moved to HSE06's gap, without excitons, local fields, phonons or spin–orbit coupling", "program": "dft", "known_error": "In our tests on 54 crystals with direct gaps over 1.2 eV, it missed the refractive index measured below the gap by 3% on average, while Abbe numbers were about a quarter too high, and absorption near the edge was often only half the measured."}, "notes": ["Local fields would lower the index and the absorption most for light polarised perpendicular to its chains.", "The onsets rest on HSE06's gap, which is too narrow in such halides, and leave out excitons, which lower a real edge and so take back part of that error. In our tests on five, that gap lay from 1.5 eV under the measured edge of absorption to 0.3 above it.", "Coordinates of k are in the reciprocal axes of the conventional cell.", "The remaining notes are on the crystal's structure and ground state.", "The gap of a halide in r²SCAN+rVV10 is typically 25 to 35% too narrow, by our tests."], "caution": "The crystal's structure or ground state is in some doubt; see the notes after the results.", "structure": {"cell": {"a": 10.652, "b": 9.67, "c": 7.577, "beta": 132.75}, "sites": [["Sn", "4e", 0, 0.1089, 0.25], ["Ge", "8f", 0.1555, 0.3749, 0.0901], ["F", "8f", 0.1058, 0.0701, 0.7139], ["F", "8f", 0.2062, 0.4032, 0.3788], ["F", "8f", 0.2293, 0.1965, 0.183]], "relaxed_in": "r²SCAN+rVV10", "starting_structure": "a calculated one from the Alexandria database"}, "values": {"refractive_index_at_long_wavelengths": 1.77, "electronic_permittivity": 3.15, "refractive_index_at_589_nm": 1.82, "refractive_index_at_589_nm_by_polarisation": {"at 64° from a": 1.8, "along b": 1.81, "at 21° from c": 1.84}, "birefringence_at_long_wavelengths": 0.035, "birefringence_at_589_nm": 0.045, "abbe_number": 26, "onset_of_direct_absorption_at_1_per_μm_eV": 4.98, "onset_above_band_gap_eV": 0.38, "onset_of_direct_absorption_at_10_per_μm_eV": 5.34, "direct_absorption_at_589_nm_per_μm": 0, "efficiency_of_an_ideal_solar_cell_0.5_μm_thick_by_direct_absorption_percent": 0.0}, "ground_state": {"method": "r²SCAN+rVV10", "program": "dft", "energy_above_hull_meV_per_atom": 81, "magnetic_order": "none"}, "notes_on_the_results": {"notes": ["Every transition is moved up by 0.75 eV, which makes the least direct gap 4.76 eV, as in HSE06. The band gap in HSE06 is 4.60 eV, and without phonons nothing is absorbed between the two.", "The transition across r²SCAN+rVV10's least direct gap, at a point near k = (0.18, 0, 0.29), is weak: its Kane energy 2|p|²/m is 0.04 eV, as a mean over polarisations. The first transition at that point whose mean Kane energy is 1 eV or more lies 0.84 eV higher.", "Some polarisation reaches 1 per μm at 4.94 eV, and at 5.16 eV all of them do, a spread of 0.22 eV. The first polarisation lies along b and the last nearly perpendicular to the bc plane, 90° apart.", "Up to 12 eV, the mean ε₂, smoothed, has a peak of 5.4 at 6.1 eV.", "The remaining notes are on the crystal's structure and ground state.", "Started from a learned potential's guess instead, DFT relaxes the crystal into another form, with space group C2/c and 17.38 Å³ per atom, which is 10 meV per atom lower, and which the energy above the hull doesn't count."]}, "run_times": {"this_property": ["HSE06 single point with band energies (18 atoms, 3×3×3 k-mesh, bands at 9 k-points): 31 s on 16 vCPUs (AMD EPYC).", "r²SCAN+rVV10 single point with independent-particle optics, 2 runs (18 atoms, 60 k-points): 35 s (1 k-point for the optics, 34 empty bands) and 8.3 min (60 empty bands) on 4 vCPUs (AMD EPYC).", "Together these used 44 vCPU-minutes."]}}